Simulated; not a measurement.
{"formula": "Pt3CuZn", "space_group": "C2/c", "property": "Bader charges", "method": {"name": "r²SCAN, with Bader's analysis of the density", "program": "our DFT code", "known_error": "In our tests on over 100 crystals, our DFT code's and VASP's mean charges of an element differed by 0.01 e in the median, and by about 0.3 e at most, in perchlorates, where our DFT code's match a calculation with all the electrons."}, "notes": ["Sites are numbered by element in the order of the structure's list, and are given only where an element's atoms differ by 0.05 e or more.", "A Bader charge is not an oxidation state: in a salt it's usually smaller, and in an alloy it also counts how the atoms share the space.", "Our own script averages the atoms' charges, and gives any maximum of the density on a bond between two like atoms of a non-metal or metalloid to those atoms.", "Electrons between the atoms, as in an electride, count as an atom's unless the density has a maximum there.", "The values leave out spin–orbit coupling."], "values": {"mean_charges_e": {"Pt": -0.37, "Cu": 0.39, "Zn": 0.71}, "charges_of_unlike_sites_e": {"Pt1": -0.3, "Pt2": -0.48, "Pt3": -0.32}, "mean_basin_volumes_Å3": {"Pt": 16.9, "Cu": 10.3, "Zn": 9.9}}, "structure": {"cell": {"a": 4.585, "b": 14.058, "c": 4.583, "beta": 105.8}, "sites": [["Pt", "4e", 0, 0.0555, 0.25], ["Pt", "4e", 0, 0.2491, 0.25], ["Pt", "4e", 0, 0.4421, 0.25], ["Cu", "4e", 0, 0.8506, 0.25], ["Zn", "4e", 0, 0.6523, 0.25]], "relaxed_in": "r²SCAN", "starting_structure": "a calculated one from the Alexandria database"}, "ground_state": {"method": "r²SCAN", "program": "our DFT code", "energy_above_hull_meV_per_atom": 42, "magnetic_order": "none"}, "run_times": {"this_property": ["Our DFT code, r²SCAN single point with Bader charges (10 atoms, 675 k-points): 15 s on 16 vCPUs (AMD EPYC)."]}}